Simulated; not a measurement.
{"formula": "BaTiO3", "space_group": "R3m", "property": "a dopant's or impurity's charge states, levels and formation energy", "of": {"defect": "As on O's site"}, "series": ["Guests on O's site in BaTiO3 (R3m)", "As on O's site in different crystals"], "results": {"r²SCAN": {"method": {"name": "r²SCAN supercell at one k-point, searched from several starting structures in PBEsol, corrected for its size, and set against HSE06's band edges, with the energies of the states that are stable or nearly so from a larger supercell of 130 atoms", "program": "VASP 6.6.1 for the supercells and the alignment of the band edges, and our DFT code for the host's permittivities, gap in HSE06 and competing phases, with our own scripts for the search, the relaxations and the size correction", "known_error": "As it's run here, 23 levels of single acceptors were 0.20 eV from measured ones on average, or 48% of their mean depth, and mostly too deep. It gave no value for 1 more, which may be the harder ones. The tests of the method as it's run here weren't blind: the calculation, and our rules for which values count, were refined after results on those cases had been seen, though nothing was fitted to them. With earlier builds and no larger supercell, a blind test missed our pass mark on 15 acceptors, whose depths were 0.20 eV from measured ones on average (75% of the mean depth), and mostly too large. Formation energies were checked only for 8 interstitial 3d metals in Si, and were 0.43 eV (16%) from measured ones on average, and mostly too low.", "formation_energies": "They are VASP's, all lowered by 0.46 eV, which is our DFT code's difference from it on single points at a charge of +3, each with its own elements. That is because VASP's PAW files here are lighter. At a charge of +7 the shifted energy still lies about 0.56 eV above our DFT code's. The codes' difference can change with the guest's valence and bonds, so at another charge most of that shift may not apply."}, "values": {"host_band_gap_in_HSE06_eV": 3.96, "stable_charges": [7, 5, 3, 0, -1], "further_charges_may_be_stable": true, "transition_levels": [{"charges": "+7/+5", "above_valence_band_eV": 0.99, "below_conduction_band_eV": 2.97}, {"charges": "+5/+3", "above_valence_band_eV": 1.59, "below_conduction_band_eV": 2.36}, {"charges": "+3/0", "above_valence_band_eV": 2.52, "below_conduction_band_eV": 1.44}, {"charges": "0/-1", "above_valence_band_eV": 2.72, "below_conduction_band_eV": 1.24}], "formation_energy_with_fermi_level_at_valence_band_top_eV": {"+7": -8.34, "+6": -7.11, "+5": -6.36, "+4": -4.51, "+3": -3.17, "+2": -0.47, "0": 4.4, "-1": 7.12}, "formation_energy_with_fermi_level_in_mid_gap_eV": 2.77, "growth_for_these_energies": {"favours_the_defect": "most", "chemical_potentials_from_elements_at_0_K_eV": {"As": -0.18, "O": -4.18}, "in_equilibrium_with": ["solid BaAs₂ from the Materials Project", "solid TiAs from the Materials Project"]}, "unpaired_electrons": {"+7": 0, "+5": 0, "+3": 0, "0": 1, "-1": 0}, "capture_of_a_carrier": {"charge_before": -1, "captures": "hole", "zero_phonon_line_eV": 2.72, "relaxation_energy_eV": 0.65, "mean_phonon_energy_meV": 63, "huang_rhys_factor": 10.3, "classical_barrier_to_nonradiative_capture_eV": 1.66, "emission_peak_if_radiative_eV": 2.07, "emission_width_at_300_K_eV": 0.52}}, "bader_charges": {"method": "Bader's partition of r²SCAN's density in our DFT code, on VASP's structures and spins, in units of e. They are usually much smaller than formal charges.", "by_the_cell's_charge": {"+7": {"guest": 2.61, "atom_that_it_replaces": -1.29, "nearest_neighbours": [{"element": "O", "count": 4, "mean_charge": -1.2, "in_the_perfect_crystal": -1.29}]}, "+5": {"guest": 1.46, "atom_that_it_replaces": -1.29, "nearest_neighbours": [{"element": "O", "count": 4, "mean_charge": -1.22, "in_the_perfect_crystal": -1.29}]}, "+3": {"guest": 0.67, "atom_that_it_replaces": -1.29, "nearest_neighbours": [{"element": "O", "count": 2, "mean_charge": -1.25, "in_the_perfect_crystal": -1.29}]}, "0": {"guest": -0.79, "atom_that_it_replaces": -1.29, "nearest_neighbours": [{"element": "Ba", "count": 4, "mean_charge": 1.53, "in_the_perfect_crystal": 1.58}, {"element": "Ti", "count": 2, "mean_charge": 2.14, "in_the_perfect_crystal": 2.3}]}, "−1": {"guest": -1.08, "atom_that_it_replaces": -1.29, "nearest_neighbours": [{"element": "Ba", "count": 4, "mean_charge": 1.51, "in_the_perfect_crystal": 1.58}, {"element": "Ti", "count": 2, "mean_charge": 2.1, "in_the_perfect_crystal": 2.3}]}}}, "second_code": {"method": "Our DFT code repeated the stable states in r²SCAN as single points on VASP's structures and spins, with its own PAW files and its own energies of the elements. It then searched each for a lower electronic state, with the spin free and the atoms held. The structures, the band edges, any change in a larger supercell and any hydrogen-like estimate are taken from the first calculation, so those aren't checked.", "levels_above_valence_band": {"(+7/+5)": {"VASP_eV": 0.99, "dft_eV": 1.18, "difference_as_percent_of_the_gap": 4.8}, "(+5/+3)": {"VASP_eV": 1.59, "difference_as_percent_of_the_gap": 2.2}, "(+3/0)": {"VASP_eV": 2.52, "dft_eV": 2.6, "difference_as_percent_of_the_gap": 1.9}, "(0/−1)": {"VASP_eV": 2.72, "dft_eV": 2.78, "difference_as_percent_of_the_gap": 1.5}}, "formation_energy_from_the_elements_in_mid_gap": {"dft_eV": 6.77, "difference_as_percent": -6.4}, "search_by_charge": {"+7": "It found no state more than 0.05 eV lower.", "+5": "It found no state more than 0.05 eV lower.", "+3": "It found no state more than 0.05 eV lower.", "0": "It found no state more than 0.05 eV lower.", "−1": "It found no state more than 0.05 eV lower."}}, "g0w0": {"method": "Our DFT code ran G₀W₀ from r²SCAN, without spin–orbit coupling, on the host's own cell, with a k-mesh of 4×4×4, and on the defect's closed shells, with the supercell's 60 sites and one k-point. A closed shell's quasiparticle gives the level with the atoms held, and our own code corrects that for the cell's size, taking its charge as a point. VASP's energy of the relaxation that follows is added where an electron leaves, and subtracted where one arrives. A level that takes several electrons at once is the mean of its steps. These levels weren't converged in the cell's size or checked against measurements, and a d or f level can depend strongly on the functional from which G₀W₀ starts.", "host's_gap_eV": 4.08, "levels": {"(+5/+3)": {"r²SCAN's_level_as_percent_of_HSE06's_gap": 40, "no_value_in_G₀W₀": "Some of the charge went to a band."}, "(0/−1)": {"r²SCAN's_level_as_percent_of_HSE06's_gap": 69, "G₀W₀'s_level_above_its_valence_band_eV": 2.68, "as_percent_of_its_gap": 66, "steps": [{"from_charge": -1, "to_charge": 0, "G₀W₀'s_level_with_the_atoms_held_eV": 1.99, "r²SCAN's_relaxation_energy_eV": 0.65, "change_in_a_larger_supercell_eV": 0.04}]}}}}, "HSE06": {"method": {"name": "HSE06 supercell at one k-point, with the atoms relaxed from where r²SCAN left them after a search in PBEsol, and also from where the other hybrid did, and corrected for its size, with r²SCAN's changes of energy in a larger supercell of 130 atoms", "program": "Our DFT code, after the semilocal runs in VASP 6.6.1, with our own scripts for the search, the relaxations and the size correction", "known_error": "As it's run here, 22 levels of single acceptors were 0.12 eV from measured ones on average, or 29% of their mean depth. It gave no value for 2 more, which may be the harder ones. The tests of the method as it's run here weren't blind: the calculation, and our rules for which values count, were refined after results on those cases had been seen, though nothing was fitted to them."}, "values": {"host_band_gap_eV": 4.16, "stable_charges": [7, 5, 3, 1, 0, -1], "transition_levels": [{"charges": "+7/+5", "above_valence_band_eV": 1.47, "below_conduction_band_eV": 2.69}, {"charges": "+5/+3", "above_valence_band_eV": 1.77, "below_conduction_band_eV": 2.39}, {"charges": "+3/+1", "above_valence_band_eV": 2.62, "below_conduction_band_eV": 1.54}, {"charges": "+1/0", "above_valence_band_eV": 2.75, "below_conduction_band_eV": 1.41}, {"charges": "0/-1", "above_valence_band_eV": 2.88, "below_conduction_band_eV": 1.28}], "capture_of_a_carrier": {"charge_before": -1, "captures": "hole", "zero_phonon_line_eV": 2.88, "relaxation_energy_eV": 0.72, "mean_phonon_energy_meV": 66, "huang_rhys_factor": 10.9, "classical_barrier_to_nonradiative_capture_eV": 1.63, "emission_peak_if_radiative_eV": 2.16, "emission_width_at_300_K_eV": 0.55}}}, "DD-RSH-CAM": {"method": {"name": "DD-RSH-CAM supercell at one k-point, with the atoms relaxed from where r²SCAN left them after a search in PBEsol, and also from where the other hybrid did, and corrected for its size, with r²SCAN's changes of energy in a larger supercell of 130 atoms", "program": "Our DFT code, after the semilocal runs in VASP 6.6.1, with our own scripts for the search, the relaxations and the size correction", "known_error": "As it's run here, 20 levels of single acceptors were 0.53 eV from measured ones on average, or 122% of their mean depth, and mostly too deep. We count that as a miss. It gave no value for 4 more, which may be the harder ones. The tests of the method as it's run here weren't blind: the calculation, and our rules for which values count, were refined after results on those cases had been seen, though nothing was fitted to them."}, "values": {"host_band_gap_eV": 5.19, "stable_charges": [7, 5, 3, 1, 0, -1], "transition_levels": [{"charges": "+7/+5", "above_valence_band_eV": 2.16, "below_conduction_band_eV": 3.03}, {"charges": "+5/+3", "above_valence_band_eV": 2.42, "below_conduction_band_eV": 2.77}, {"charges": "+3/+1", "above_valence_band_eV": 3.18, "below_conduction_band_eV": 2.01}, {"charges": "+1/0", "above_valence_band_eV": 3.33, "below_conduction_band_eV": 1.86}, {"charges": "0/-1", "above_valence_band_eV": 3.48}], "capture_of_a_carrier": {"charge_before": -1, "captures": "hole", "zero_phonon_line_eV": 3.48, "relaxation_energy_eV": 0.74, "mean_phonon_energy_meV": 66, "huang_rhys_factor": 11.2, "classical_barrier_to_nonradiative_capture_eV": 2.52, "emission_peak_if_radiative_eV": 2.74, "emission_width_at_300_K_eV": 0.57}}}}, "formation_energy_from_the_elements_in_mid_gap": {"about": "The guest comes from its element at 0 K, and any atom that it replaces returns to its own, so no compound limits their chemical potentials. The Fermi level is in the middle of HSE06's gap, and each method has its own lowest charge there. The elements have r²SCAN's structures and magnetic orders in each method, but for weak moments and moves worth under 0.05 eV, and any change that r²SCAN found in a larger supercell is added in each. Unless it's noted otherwise, the r²SCAN and rev-vdW-DF2 values are VASP's, shifted by our DFT code's difference from it on single points in r²SCAN. The HSE06 value comes from the same code and supercells as its levels, with no dispersion forces. The rev-vdW-DF2 value comes from single points in VASP on r²SCAN's structures and spins, at each charge within 0.5 eV of the lowest in r²SCAN. HSE06's and rev-vdW-DF2's formation energies haven't been checked against measurements. The shift of VASP's values is 0.46 eV downwards.", "r²SCAN": {"program": "VASP, shifted towards our DFT code", "charge": 3, "energy_eV": 6.77}, "HSE06": {"program": "our DFT code", "charge": 3, "energy_eV": 6.6, "by_charge_with_fermi_level_at_valence_band_top_eV": {"+7": -6.11, "+5": -3.17, "+3": 0.36, "+1": 5.59, "0": 8.34, "−1": 11.22}}, "rev-vdW-DF2": {"program": "VASP, shifted towards our DFT code", "charge": 3, "energy_eV": 6.81}, "agreement": {"on_the_sign": "they agree", "spread_eV": 0.21, "spread_as_percent_of_the_mean_size": 3}}, "explaining_quantities": {"about": "These are for the first supercell, and the charges that came out stable, except those whose energy is only an estimate. Each functional relaxes from the last one's structure, and stops once it's predicted to gain under 8 meV more (16 in r²SCAN, after its first step), so distances may be a few hundredths of an Å off its own minimum, or still the last one's. One k-point can split bonds that should be equal, by as much as 6% for a soft centre in a narrow gap, and so a splitting of that size doesn't show a real distortion. A guest's move off its site may be false too. Orbitals are Kohn–Sham ones at the supercell's one k-point, which misses the band edges, and count from that functional's own valence-band top with no correction for the cell's charge, so they aren't transition levels. The nearest atoms needn't all be bonded.", "host_band_edges_on_r²SCAN's_structure_with_the_mean_potentials_aligned": {"r²SCAN": {"valence_band_top_eV": 0.0, "conduction_band_bottom_eV": 2.83}, "HSE06": {"valence_band_top_eV": -0.73, "conduction_band_bottom_eV": 3.23}}, "host_static_permittivity_in_r²SCAN_principal_values": [23.8, 46.5, 46.5], "r²SCAN": {"moments_and_shares": "within VASP's atomic spheres", "nearest_atoms_of_the_replaced_atom_Å": {"Ti": [1.89, 2.14]}, "by_charge": {"+7": {"nearest_atoms_Å": {"O": [1.72, 1.73, 1.73]}, "guest_off_its_site_Å": 1.17, "largest_move_of_a_host_atom_Å": 1.77, "the_cell's_moment_μB": 0, "highest_filled_orbital": {"eV": -0.25, "percent_on_the_guest": 0}, "lowest_empty_orbital": {"eV": 2.75, "percent_on_the_guest": 1}}, "+5": {"nearest_atoms_Å": {"O": [1.92, 1.92, 1.96]}, "guest_off_its_site_Å": 0.68, "largest_move_of_a_host_atom_Å": 0.73, "the_cell's_moment_μB": 0, "highest_filled_orbital": {"eV": -0.07, "percent_on_the_guest": 16}, "lowest_empty_orbital": {"eV": 2.68, "percent_on_the_guest": 0}}, "+3": {"nearest_atoms_Å": {"O": [1.83], "Ti": [2.27]}, "guest_off_its_site_Å": 0.91, "largest_move_of_a_host_atom_Å": 0.85, "the_cell's_moment_μB": 0, "highest_filled_orbital": {"eV": 1.05, "percent_on_the_guest": 30}, "lowest_empty_orbital": {"eV": 2.7, "percent_on_the_guest": 1}}, "0": {"nearest_atoms_Å": {"Ti": [2.32, 2.32], "O": [2.88, 2.89], "Ba": [2.9]}, "guest_off_its_site_Å": 0.08, "largest_move_of_a_host_atom_Å": 0.38, "the_cell's_moment_μB": 1, "moment_on_the_guest_μB": 0.38, "highest_filled_orbital": {"eV": 1.44, "percent_on_the_guest": 40}, "lowest_empty_orbital": {"eV": 2.18, "percent_on_the_guest": 36}}, "-1": {"nearest_atoms_Å": {"Ti": [2.26, 2.27]}, "guest_off_its_site_Å": 0.06, "largest_move_of_a_host_atom_Å": 0.34, "the_cell's_moment_μB": 0, "highest_filled_orbital": {"eV": 1.62, "percent_on_the_guest": 39}, "lowest_empty_orbital": {"eV": 2.79, "percent_on_the_guest": 1}}}}, "HSE06": {"moments_and_shares": "Hirshfeld's and Voronoi's, in our DFT code", "nearest_atoms_of_the_replaced_atom_Å": {"Ti": [1.85, 2.19]}, "by_charge": {"+7": {"nearest_atoms_Å": {"O": [1.7, 1.7, 1.7]}, "guest_off_its_site_Å": 1.16, "largest_move_of_a_host_atom_Å": 1.8, "the_cell's_moment_μB": 0, "highest_filled_orbital": {"eV": -0.24, "percent_on_the_guest": 0}, "lowest_empty_orbital": {"eV": 4.15, "percent_on_the_guest": 0}}, "+5": {"nearest_atoms_Å": {"O": [1.89, 1.9, 1.93]}, "guest_off_its_site_Å": 0.62, "largest_move_of_a_host_atom_Å": 0.77, "the_cell's_moment_μB": 0, "highest_filled_orbital": {"eV": 0.3, "percent_on_the_guest": 26}, "lowest_empty_orbital": {"eV": 4.01, "percent_on_the_guest": 0}}, "+3": {"guest_off_its_site_Å": 0.92, "largest_move_of_a_host_atom_Å": 0.92, "the_cell's_moment_μB": 0, "highest_filled_orbital": {"eV": 1.39, "percent_on_the_guest": 36}, "lowest_empty_orbital": {"eV": 4.03, "percent_on_the_guest": 4}}, "+1": {"nearest_atoms_Å": {"O": [1.93], "Ti": [2.32]}, "guest_off_its_site_Å": 0.29, "largest_move_of_a_host_atom_Å": 0.66, "the_cell's_moment_μB": 0, "highest_filled_orbital": {"eV": 2.0, "percent_on_the_guest": 52}, "lowest_empty_orbital": {"eV": 4.17, "percent_on_the_guest": 1}}, "0": {"nearest_atoms_Å": {"Ti": [2.35, 2.36], "Ba": [2.9], "O": [2.9, 2.91, 2.93, 2.93]}, "guest_off_its_site_Å": 0.1, "largest_move_of_a_host_atom_Å": 0.45, "the_cell's_moment_μB": 1, "moment_on_the_guest_μB": 0.57, "highest_filled_orbital": {"eV": 1.97, "percent_on_the_guest": 53}, "lowest_empty_orbital": {"eV": 3.4, "percent_on_the_guest": 48}}, "-1": {"nearest_atoms_Å": {"Ti": [2.29, 2.3]}, "guest_off_its_site_Å": 0.08, "largest_move_of_a_host_atom_Å": 0.38, "the_cell's_moment_μB": 0, "highest_filled_orbital": {"eV": 2.19, "percent_on_the_guest": 50}, "lowest_empty_orbital": {"eV": 4.18, "percent_on_the_guest": 1}}}}, "DD-RSH-CAM": {"moments_and_shares": "Hirshfeld's and Voronoi's, in our DFT code", "nearest_atoms_of_the_replaced_atom_Å": {"Ti": [2.2]}, "by_charge": {"+7": {"guest_off_its_site_Å": 1.13, "the_cell's_moment_μB": 0, "highest_filled_orbital": {"eV": -0.21, "percent_on_the_guest": 0}, "lowest_empty_orbital": {"eV": 5.21, "percent_on_the_guest": 0}}, "+5": {"nearest_atoms_Å": {"O": [1.89, 1.9]}, "guest_off_its_site_Å": 0.57, "largest_move_of_a_host_atom_Å": 0.82, "the_cell's_moment_μB": 0, "highest_filled_orbital": {"eV": 0.62, "percent_on_the_guest": 30}, "lowest_empty_orbital": {"eV": 5.06, "percent_on_the_guest": 0}}, "+3": {"guest_off_its_site_Å": 1.02, "largest_move_of_a_host_atom_Å": 0.98, "the_cell's_moment_μB": 0, "highest_filled_orbital": {"eV": 1.61, "percent_on_the_guest": 38}, "lowest_empty_orbital": {"eV": 5.01, "percent_on_the_guest": 7}}, "+1": {"nearest_atoms_Å": {"Ti": [2.32]}, "guest_off_its_site_Å": 0.29, "largest_move_of_a_host_atom_Å": 0.68, "the_cell's_moment_μB": 0, "highest_filled_orbital": {"eV": 2.29, "percent_on_the_guest": 54}, "lowest_empty_orbital": {"eV": 5.2, "percent_on_the_guest": 1}}, "0": {"nearest_atoms_Å": {"Ti": [2.37, 2.37], "Ba": [2.91], "O": [2.92, 2.93, 2.94, 2.94]}, "guest_off_its_site_Å": 0.1, "largest_move_of_a_host_atom_Å": 0.46, "the_cell's_moment_μB": 1, "moment_on_the_guest_μB": 0.58, "highest_filled_orbital": {"eV": 2.28, "percent_on_the_guest": 55}, "lowest_empty_orbital": {"eV": 4.24, "percent_on_the_guest": 50}}, "-1": {"nearest_atoms_Å": {"Ti": [2.3, 2.3]}, "guest_off_its_site_Å": 0.09, "largest_move_of_a_host_atom_Å": 0.39, "the_cell's_moment_μB": 0, "highest_filled_orbital": {"eV": 2.56, "percent_on_the_guest": 52}, "lowest_empty_orbital": {"eV": 5.22, "percent_on_the_guest": 1}}}}}, "structure": {"host": {"relaxed_in": "r²SCAN", "relaxed_by": "our DFT code", "cell": {"a": 5.68, "c": 6.994}, "sites": [["Ba", "3a", 0, 0, 0], ["Ti", "3a", 0, 0, 0.4865], ["O", "9b", 0.1634, 0.8366, 0.3496]], "starting_structure": "a measured one from the Crystallography Open Database"}, "defect_in_r²SCAN": {"supercell_vectors_Å": [[-5.68, 6.558, -4.663], [2.84, 8.198, 4.663], [5.68, 6.558, -4.663]], "the_16_nearest_atoms_from_the_guest_by_charge_Å": {"+7": [["O", 1.25, -0.78, 0.87], ["O", -0.76, 1.42, 0.62], ["O", 0.96, -0.02, -1.44], ["O", -1.39, -0.92, 0.46], ["Ti", -1.26, -0.1, 2.33], ["Ti", 1.5, -2.17, -0.58], ["Ba", -1.68, -0.06, -2.14], ["Ba", 1.85, 1.9, 0.87], ["O", 0.1, 2.48, -1.71], ["O", 0.09, -2.62, -1.57], ["O", 0.13, 0.69, 3.16], ["Ti", -1.25, 3.25, -0.71], ["Ti", 1.53, 1.71, -2.92], ["O", -1.27, -1.76, 3.06], ["Ba", -1.37, -3.51, 0.67], ["O", 1.57, -3.45, 0.71]], "+5": [["O", -0.69, 1.74, 0.38], ["O", -1.84, -0.35, 0.42], ["O", 0.13, -1.48, -1.22], ["O", 1.35, 0.56, -1.31], ["Ti", -1.18, 0.56, 2.12], ["Ti", 2.06, -1.29, -0.57], ["Ba", -1.39, 0.65, -2.24], ["Ba", 1.9, 2.32, 0.61], ["Ba", -1.22, -2.91, 0.57], ["O", 3.23, -0.32, 0.55], ["O", 0.26, 1.36, 2.99], ["O", 1.75, -2.75, 0.57], ["O", -1.1, -1.08, 2.99], ["Ba", 1.78, -1.1, 2.88], ["O", 0.29, 3.06, -1.85], ["O", -2.61, -1.91, -1.84]], "+3": [["O", -1.73, -0.5, 0.29], ["O", -0.52, 1.74, 0.22], ["Ti", -0.79, 0.3, 2.1], ["Ba", -0.85, 0.33, -2.57], ["Ti", 2.24, -1.41, -1.12], ["O", 2.18, 0.29, -2.07], ["Ba", 2.26, 2.02, 0.21], ["O", 0.76, -2.14, -2.04], ["O", 0.69, 1.12, 2.79], ["O", -0.69, -1.37, 2.77], ["Ba", -0.75, -3.09, 0.2], ["O", 0.71, 2.76, -2.1], ["O", 3.53, -0.5, 0.27], ["O", 2.06, -2.92, 0.29], ["Ba", 2.18, -1.36, 2.57], ["O", -2.29, 1.19, 2.62]], "0": [["Ti", 1.53, -0.84, -1.52], ["Ti", -1.75, 1.03, 1.12], ["O", -0.07, 1.73, 2.31], ["O", 2.89, 0.01, -0.1], ["Ba", 1.46, -0.83, 2.35], ["O", 0.07, -1.61, -2.43], ["O", -2.92, 0.11, 0.0], ["O", -1.56, -0.78, 2.38], ["Ba", -1.54, -2.54, -0.11], ["O", 1.52, -2.56, -0.12], ["Ba", 1.44, 2.62, -0.11], ["O", 1.52, 0.82, -2.5], ["O", -1.59, 2.59, 0.02], ["Ba", -1.52, 0.9, -2.51], ["O", -0.02, -3.21, 2.21], ["O", 2.77, 1.66, 2.24]], "-1": [["Ti", 1.49, -0.87, -1.46], ["Ti", -1.73, 0.96, 1.12], ["Ba", 1.48, -0.85, 2.38], ["O", -1.55, -0.8, 2.39], ["O", 2.96, -0.03, -0.1], ["O", -0.07, 1.75, 2.4], ["Ba", 1.45, 2.59, -0.09], ["Ba", -1.54, -2.55, -0.1], ["O", 1.51, -2.56, -0.1], ["O", -3.0, 0.08, 0.03], ["O", 1.5, 0.8, -2.47], ["O", -1.57, 2.56, 0.03], ["O", 0.08, -1.69, -2.49], ["Ba", -1.52, 0.86, -2.49], ["O", -0.01, -3.22, 2.24], ["O", 2.77, 1.64, 2.26]]}}}, "notes": {"on all the methods": ["Charges from +7 to −1 were calculated, in a supercell of 60 atoms whose images lie 9.8 Å apart. There, at one mean-value k-point, away from Γ, VASP relaxed 171 defect structures with PBEsol, and then, with r²SCAN, the best at each charge that the defect held. A relaxation stops, often at its first step in the second functional, once it is predicted to gain under 4 meV more in the first or 8 meV in the second (16 after its first step), and that gain is counted. One that runs out of steps may have up to 50 meV left. The size correction (after Kumagai and Oba) uses a static permittivity of 24 to 47 by axis. Of the structures in PBEsol, 92 began from random distortions, at charges of +7, +6, +5, +4, +3, +2, +1, 0 and −1, and 13 of these came to no usable end. Where PBEsol left other forms near the best there, the lowest few were relaxed in r²SCAN too. Last, 21 in PBEsol began from the best structure of a nearby charge. That stage found no clearly lower state that is counted. Since the first supercell's size can decide between close structures, three more of them, at charges of +5 and +3, were relaxed in r²SCAN in a larger one too. So was one that came of relaxing a winner's structure at a nearby charge in the first supercell, at a charge of +5. For the charge +3 such a structure lies 0.27 eV (7% of HSE06's gap) below the earlier choice there, and 0.03 eV above it in the first supercell. It takes that one's place in both cells. A structure that was replaced didn't go on to the hybrids, in which it could be the lower.", "Only the nearest neighbours are listed, so longer bonds may be left out.", "Every value leaves out spin–orbit coupling, which in r²SCAN hardly changes the host's gap.", "The host was relaxed with its symmetry kept. On a coarser k-mesh that both codes took, VASP's gap with the supercell's PAW files differs from our DFT code's in HSE06 by −0.079 eV (−2.0%), and in DD-RSH-CAM by −0.089 eV (−1.8%). The conduction-band bottom is set by our DFT code's gap, so depths below it from VASP's cells would change by as much against VASP's own.", "DD-RSH-CAM's share of exact exchange comes from the electronic permittivity in r²SCAN, and wasn't made self-consistent. Fitted to the screening in the random-phase approximation on r²SCAN's bands, its inverse range is 1.46 Å⁻¹.", "The search can still miss a lower structure. In 91 settled defects of a random sample, twelve further random starting structures at each charge that they held lowered the least energy at some Fermi level by over 0.1 eV in 11, in r²SCAN's first supercell. The median of those falls was 0.4 eV (17% of the gap), and the largest 1.9 eV. Counting unstable charges too, 27 of 424 states fell by over 0.1 eV. This record's values include no such further random structures.", "To scale any error here, 0.1 eV is 2.5% of this crystal's gap in HSE06. The tests and other runs of ours that the methods' notes cite mostly used earlier builds of the programs."], "on r²SCAN": ["Aligned by the mean electrostatic potential, HSE06's valence-band top lies 0.73 eV below r²SCAN's, and its conduction-band bottom 0.41 eV above r²SCAN's, whose gap is 2.83 eV with the supercell's settings. Unless it is said below, a deep level stays put while those edges move, so its depth changes by that edge's shift.", "With r²SCAN, VASP also relaxed the states that are stable or nearly so in a larger supercell, of 130 atoms whose images lie 12.7 Å apart, and corrected them likewise. That changed their energies by −0.24 eV at +7, −0.15 eV at +6, −0.01 eV at +5, +0.15 eV at +4, −0.17 eV at +3, −0.09 eV at +2, −0.01 eV at +1, −0.05 eV at 0 and 0.00 eV at −1. The results include those changes, while the structures and the relaxation that follows a capture are the first cell's. Any other charge takes the change of the nearest one that was repeated, or of that one's earlier structure where the larger cell chose another. A still larger cell might move (+7/+5) and the formation energy by up to as much again, either way.", "The level (+7/+5) takes more than one electron at once (negative U), and there the charge +6 lies 0.24 eV higher. The level (+5/+3) takes more than one electron at once (negative U), and there the charge +4 lies 0.25 eV higher. The level (+3/0) takes more than one electron at once (negative U), and there the charge +2 lies 0.18 eV higher and +1 lies 0.03 eV higher.", "At a charge of −1 the defect can capture a hole from the valence-band top, which frees 2.72 eV. The atoms then move, by 1.2 amu^½ Å in mass-weighted distance, and give 0.65 eV to phonons, so the emission peaks at 2.07 eV. Of that relaxation, 0.31 eV is the correction for the cell's size, mostly for the ions' polarisation beyond it. The motion and its forces are only those within the cell. By the forces that set off that motion, the phonons' mean energy is 63 meV, and so the Huang–Rhys factor is 10. That makes the band 0.48 eV wide at half its height in the cold, and 0.52 eV at 300 K. The two states' parabolas cross 1.7 eV up, which is the classical barrier to capture without light. Any error in HSE06's gap passes into these energies. Stiff modes rule the phonons' mean energy, so the Huang–Rhys factor is a lower bound. The hole is taken from its band's edge, though by this method it first traps itself in this crystal, by 0.28 eV, which would lower the zero-phonon line by as much. In our tests of an earlier version of this method in GaN, emission peaks were 0.15 to 0.9 eV too low, or 4 to 26% of its gap.", "At a charge of +7 the correction for the cell's size is 3.2 eV. It takes the charge as a point, and hasn't been tested here at so high a charge, so what rests on that state is less sure than usual.", "O₂ is taken as no richer than at 1000 K and 1 bar, and all else is at 0 K. With the Fermi level less than 1.27 eV above the valence-band top its energy is below zero, so it would form until it had pushed the Fermi level back.", "The size correction reaches 3.2 eV in the first supercell, so the energy at a charge of +7, +6 and +5 is less sure. In such a compound of Ti, HSE06's gap may be too wide as well as too narrow, and the levels' depths err with it. The edges' error also passes into the formation energies of charged states, and of those with a shallow or localised carrier.", "The chemical potentials rest on energies at 0 K in r²SCAN, by our DFT code, of the elements, the host and any competing phases, each relaxed within its symmetry and searched for lower magnetic states in small cells. Those phases were picked from lists of known and predicted crystals by earlier calculations and learned potentials' estimates, so one may have been missed. Unmeasured cells that seem to be only the host with a little of the guest weren't counted.", "The formation energy depends only on the difference between the two chemical potentials, and other pairs may give the same."], "on HSE06": ["Our DFT code then relaxed the perfect cell and ten of the defect's structures in HSE06, on the same lattice. The perfect cell's atoms moved by up to 0.04 Å, which gained 0.23 eV, and the defect's structures were given the same moves beforehand. The valence-band top and the gap of 4.16 eV are HSE06's by our DFT code for the crystal's own cell, whose atoms were relaxed likewise, but on a k-mesh and with its symmetry kept. That widened the gap by 0.20 eV.", "At each structure's end our DFT code searched for a lower electronic state, with the net spin free. The atoms were held in that search, so it can miss a state that is lower only once they have moved. For the states that count it found none more than 0.03 eV lower.", "At a charge of +3 the defect was also relaxed from the structure and spin that it has in DD-RSH-CAM, which gave no clearly lower state that it holds tightly.", "With r²SCAN, VASP also relaxed the states that are stable or nearly so in a larger supercell, of 130 atoms whose images lie 12.7 Å apart, and corrected them likewise. That changed their energies by −0.24 eV at +7, −0.15 eV at +6, −0.01 eV at +5, +0.15 eV at +4, −0.17 eV at +3, −0.09 eV at +2, −0.01 eV at +1, −0.05 eV at 0 and 0.00 eV at −1. HSE06 wasn't run in that cell, and its energies at those charges are given the same changes. A still larger cell might move a level by up to as much again, either way. Any other charge takes the change of the nearest one that was repeated, or of that one's earlier structure where the larger cell chose another.", "As the Fermi level rises through the gap, the defect's charge goes from +7 to +5, then +3, then +1, then 0, then −1. (+7/+5) lies 1.47 eV above the valence-band top and 2.69 eV below the conduction-band bottom. It takes more than one electron at once (negative U), and there the charge +6 lies 0.51 eV higher. (+5/+3) lies 1.77 eV above the valence-band top and 2.39 eV below the conduction-band bottom. It takes more than one electron at once (negative U), and there the charge +4 lies 0.32 eV higher. (+3/+1) lies 2.62 eV above the valence-band top and 1.54 eV below the conduction-band bottom. It takes more than one electron at once (negative U), and there the charge +2 lies 0.21 eV higher. (+1/0) lies 2.75 eV above the valence-band top and 1.41 eV below the conduction-band bottom. (0/−1) lies 2.88 eV above the valence-band top and 1.28 eV below the conduction-band bottom.", "Counting from the valence-band top, the study from r²SCAN's energies, in HSE06's gap of 3.96 eV on r²SCAN's structure, has (+7/+5) at 0.99 eV; (+5/+3) at 1.60 eV; (+3/0) at 2.52 eV; (0/−1) at 2.72 eV.", "At a charge of −1, it has 2 Ti at 2.29 Å and 4 Ba at 2.91 to 3.06 Å, where O had 2 Ti at 1.83 to 2.21 Å and 4 Ba at 2.75 to 2.96 Å. At a charge of 0, with one unpaired electron and 56% of the atoms' spin on one As, it has 2 Ti at 2.36 Å and 4 Ba at 2.90 to 3.09 Å, where O had 2 Ti at 1.83 to 2.21 Å and 4 Ba at 2.75 to 2.96 Å. At a charge of +1, it has 1 O at 1.93 Å and 1 Ti at 2.32 Å, where O had 2 Ti at 1.83 to 2.21 Å (of which 1 Ti is now 2.44 Å away), and lies 0.3 Å off the site.", "The defect's own relaxation in HSE06 gained 0.45 eV at +7, 0.36 eV at +6, 0.24 eV at +5, 0.54 eV at +4, 0.16 eV at +3, 0.22 eV at +2, 0.21 eV at +1, 0.12 eV at 0 and 0.09 eV at −1.", "At a charge of −1 the defect can capture a hole from the valence-band top, which frees 2.88 eV. The atoms then move, by 1.4 amu^½ Å in mass-weighted distance, and give 0.72 eV to phonons, so the emission peaks at 2.16 eV. Of that relaxation, 0.34 eV is the correction for the cell's size, mostly for the ions' polarisation beyond it. The motion and its forces are only those within the cell. By the forces that set off that motion, the phonons' mean energy is 66 meV, and so the Huang–Rhys factor is 11. That makes the band 0.51 eV wide at half its height in the cold, and 0.55 eV at 300 K. The two states' parabolas cross 1.6 eV up, which is the classical barrier to capture without light. Any error in HSE06's gap passes into these energies. Stiff modes rule the phonons' mean energy, so the Huang–Rhys factor is a lower bound. This hybrid's light, as it's calculated here, wasn't checked against measurement.", "At a charge of +7 the correction for the cell's size is 1.5 eV. It takes the charge as a point, and hasn't been tested here at so high a charge, so what rests on that state is less sure than usual.", "The charge 0 is stable by only 0.06 eV, which is within this method's error, so it may not be stable at all. In such a compound of Ti, HSE06's gap may be too wide as well as too narrow, and the levels' depths err with it."], "on DD-RSH-CAM": ["Our DFT code then relaxed the perfect cell and ten of the defect's structures in DD-RSH-CAM, on the same lattice. The perfect cell's atoms moved by up to 0.04 Å, which gained 0.33 eV, and the defect's structures were given the same moves beforehand. The valence-band top and the gap of 5.19 eV are DD-RSH-CAM's by our DFT code for the crystal's own cell, whose atoms were relaxed likewise, but on a k-mesh and with its symmetry kept. That widened the gap by 0.26 eV. DD-RSH-CAM's share of exact exchange falls from 100% at short range to 19% at long range, which is the inverse of the crystal's electronic permittivity, and is half way between at 0.3 Å. Where a band edge is made of d levels whose shell isn't full, DD-RSH-CAM's gap can be far too wide: by 1 to 3 eV in the monoxides from MnO to NiO (Liu et al., 2020, J. Phys.: Condens. Matter 32, 015502). In our tests it is 0.7 eV too wide in TiO₂, whose shell is empty, and in LiCoO₂, whose cobalt has no moment, it is 6.5 eV where HSE06 gives 4.2.", "At each structure's end our DFT code searched for a lower electronic state, with the net spin free. The atoms were held in that search, so it can miss a state that is lower only once they have moved. For the states that count it found none more than 0.03 eV lower.", "At a charge of +3 the defect was also relaxed from the structure and spin that it has in HSE06, which gave no clearly lower state that it holds tightly.", "With r²SCAN, VASP also relaxed the states that are stable or nearly so in a larger supercell, of 130 atoms whose images lie 12.7 Å apart, and corrected them likewise. That changed their energies by −0.24 eV at +7, −0.15 eV at +6, −0.01 eV at +5, +0.15 eV at +4, −0.17 eV at +3, −0.09 eV at +2, −0.01 eV at +1, −0.05 eV at 0 and 0.00 eV at −1. DD-RSH-CAM wasn't run in that cell, and its energies at those charges are given the same changes. A still larger cell might move a level by up to as much again, either way. Any other charge takes the change of the nearest one that was repeated, or of that one's earlier structure where the larger cell chose another.", "As the Fermi level rises through the gap, the defect's charge goes from +7 to +5, then +3, then +1, then 0, then −1. (+7/+5) lies 2.16 eV above the valence-band top and 3.03 eV below the conduction-band bottom. It takes more than one electron at once (negative U), and there the charge +6 lies 0.51 eV higher. (+5/+3) lies 2.42 eV above the valence-band top and 2.77 eV below the conduction-band bottom. It takes more than one electron at once (negative U), and there the charge +4 lies 0.38 eV higher. (+3/+1) lies 3.18 eV above the valence-band top and 2.01 eV below the conduction-band bottom.", "Counting from the valence-band top, the study from r²SCAN's energies, in HSE06's gap of 4.0 eV, has (+7/+5) at 0.99 eV; (+5/+3) at 1.60 eV; (+3/0) at 2.52 eV; (0/−1) at 2.72 eV. That puts (+7/+5) 2.97 eV, (+5/+3) 2.36 eV, (+3/0) 1.44 eV and (0/−1) 1.24 eV below HSE06's conduction-band bottom.", "The defect's own relaxation in DD-RSH-CAM gained 0.74 eV at +7, 0.60 eV at +6, 0.44 eV at +5, 0.80 eV at +4, 0.28 eV at +3, 0.33 eV at +2, 0.32 eV at +1, 0.18 eV at 0 and 0.15 eV at −1.", "At a charge of −1 the defect can capture a hole from the valence-band top, which frees 3.48 eV. The atoms then move, by 1.6 amu^½ Å in mass-weighted distance, and give 0.74 eV to phonons, so the emission peaks at 2.74 eV. Of that relaxation, 0.35 eV is the correction for the cell's size, mostly for the ions' polarisation beyond it. The motion and its forces are only those within the cell. By the forces that set off that motion, the phonons' mean energy is 66 meV, and so the Huang–Rhys factor is 11. That makes the band 0.52 eV wide at half its height in the cold, and 0.57 eV at 300 K. The two states' parabolas cross 2.5 eV up, which is the classical barrier to capture without light. Any error in DD-RSH-CAM's gap passes into these energies. Stiff modes rule the phonons' mean energy, so the Huang–Rhys factor is a lower bound. This hybrid's light, as it's calculated here, wasn't checked against measurement.", "At a charge of +7 the correction for the cell's size is 1.5 eV. It takes the charge as a point, and hasn't been tested here at so high a charge, so what rests on that state is less sure than usual.", "The charge 0 is stable by only 0.07 eV, which is within this method's error, so it may not be stable at all."]}, "run_times": ["HSE06 single point, with a search for lower states, in our DFT code, 2 runs (60 atoms): 247 to 589 s each on 8 vCPUs (AMD EPYC).", "HSE06 relaxation, with a search for lower states, in our DFT code, 11 runs (60 atoms): 240 to 2,854 s each on 8 vCPUs (AMD EPYC, Intel Xeon).", "HSE06 band edges of the host in our DFT code (5 atoms): 7 s on 16 vCPUs (AMD EPYC).", "HSE06 relaxation of the host's own cell in our DFT code (5 atoms): 13 s on 8 vCPUs (AMD EPYC).", "HSE06 band edges of the host in our DFT code (5 atoms): 16 s on 8 vCPUs (Intel Xeon).", "DD-RSH-CAM single point, with a search for lower states, in our DFT code, 2 runs (60 atoms): 341 to 2,083 s each on 8 vCPUs (AMD EPYC, Intel Xeon).", "DD-RSH-CAM relaxation, with a search for lower states, in our DFT code, 12 runs (60 atoms): 403 to 2,425 s each on 8 vCPUs (AMD EPYC, Intel Xeon).", "DD-RSH-CAM band edges of the host in our DFT code (5 atoms): 13 s on 16 vCPUs (AMD EPYC).", "DD-RSH-CAM relaxation of the host's own cell in our DFT code (5 atoms): 23 s on 8 vCPUs (AMD EPYC).", "DD-RSH-CAM band edges of the host in our DFT code (5 atoms): 83 s on 8 vCPUs (Intel Xeon).", "HSE06 single point of a reference in our DFT code, 2 runs (2 atoms): 10 to 57 s each on 8 vCPUs (AMD EPYC).", "r²SCAN single point, with a search for lower states, in our DFT code, 6 runs (60 atoms): 25 to 69 s each on 8 vCPUs (AMD EPYC, Intel Xeon).", "r²SCAN single point of a reference in our DFT code, 2 runs (2 atoms): 6 to 9 s each on 8 vCPUs (AMD EPYC).", "G₀W₀ of the host in our DFT code (5 atoms): 6 s on 16 vCPUs (AMD EPYC).", "G₀W₀ of a doped supercell in our DFT code, 3 runs (60 atoms): 47 to 72 s each on 16 vCPUs (Intel Xeon)."]}